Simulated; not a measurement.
{"material": "amorphous SiO₂/largely crystalline HfO₂ with an oxide layer of Pm, at 3.6×10¹⁴ cations/cm²", "family": "thinner and thicker dipole layers between amorphous silica and largely crystalline hafnia", "design": {"dopant": "Pm", "codopant": null, "share": 50, "cations": 4}, "added_cations_1e14_per_cm2": {"Pm": 3.63}, "method": "Learned potentials made this structure. NEP89 quenched the two films, and PET-MAD relaxed them, and then, with every mass set to 25 u, melted the middle of the stack at 5000 K, held it at 3200 K for 4.5 ps, cooled it to 1400 K in 9 ps and then to 100 K, and relaxed it. r²SCAN in our DFT code at 500 eV (PAW, Γ point, dipole correction) then relaxed it for up to 12 steps, towards 0.12 eV/Å. Atoms tagged 0 stayed where the potentials put them, and those tagged 2 moved as one body. The undoped stacks' and crystalline oxides' values were calculated beforehand in our DFT code, with the same PAW files. A threshold shift is the vacuum step of a blank, which is the same stack with a layer of HfO₂, less this stack's. The learned potential is poor for open 4f shells, so it melted La in place of Pm, and only the DFT relaxation tells the two apart. There Pm is trivalent, with its 4f electrons held in the core, so their levels are left out of the gap. The blank's layer has as many cations as this one. What HSE06 adds to the blank is taken from a blank with eight. No cell was tested for whether bonds still join the silica to the hafnia.", "check_against_measurements": "At this dose the method failed its check. With La, Al and Y, mean shifts from the blank were 0.165 V off, where predicting no shift gives 0.166, though the three came out in the measured order. From the stack with no layer, which wasn't the check's zero, they were 0.05 V off. The measured values were interpolated or scaled from other doses, and the other elements and quantities are unchecked at this one. No measured shift was compared for Pm.", "limits": "There is no silicon channel, gate metal or fixed charge, and the layer was put at the interface by hand. The potentials have no explicit long-range electrostatics. PET-MAD's energies favour large dipoles more than r²SCAN's do, so it probably exaggerates differences between layers. The slab's free faces can set its gap. The melt's height is fixed by an assumed volume for each oxide, which the added thickness mostly repeats.", "note": "This is one small glass. Its step scatters from glass to glass by 0.6 to 1.2 V, depending on the layer, so only the mean of many is a prediction. A state's shares are as our DFT code divides it among the atoms, and another division would give other shares.", "caution": "Some of these results are doubtful; see the notes after them.", "zero_of_the_shifts": "The blank only adds HfO₂ to HfO₂, which should shift nothing, yet its vacuum step lies 0.21 ± 0.05 V from that of the stack with no layer, for an unknown cause. So the zero of these shifts is unsure by about that much, and those from the blank were mostly more negative than the measured ones.", "threshold_shift_of_all_cells_V": {"mean": -0.421, "standard_error": 0.082, "cells": 128, "mean_from_the_stack_with_no_layer": -0.207}, "r2SCAN": {"vacuum_step_hafnia_less_silica_eV": -0.182, "slab_gap_eV": 4.112, "highest_filled_state_shares": {"O": 0.95, "Si": 0.0, "Hf": 0.05, "Pm": 0.0}, "lowest_empty_state_shares": {"O": 0.67, "Si": 0.24, "Hf": 0.01, "Pm": 0.08}, "threshold_shift_V": -0.511, "largest_force_left_eV_per_angstrom": 0.113, "dopants": {"Pm": {"effective_coordination_number": 5.32, "oxygen_bond_angstrom": 2.389, "share_of_its_oxygens_on_Si": 0.5, "share_of_its_oxygens_on_Hf": 0.67}}, "Si_O_Si_bridges": 44, "oxygens_on_one_Si": 8, "O_O_bonds": 0}, "structure_from_the_learned_potentials": {"cell_angstrom": [10.5, 10.5, 28.0], "elements": "O Si O O Si O O O O O O O Si Si O O Si Si O O Si O O O O O O Si Si O Si Si O Si Si Si O Si O O O Si Si O O O O O Si Si O O Si Si O O O O O O Si O O O O Si O O O O Si O O O O Hf O O Hf O O O O O O O Hf O O O O O O Hf O O O O Hf O O O Hf Hf O O Hf Hf O O O O O O O O Hf O Hf O Hf Hf O Hf O Hf O Hf O Hf Hf O Hf O O Hf O Hf Hf O O Hf O Hf O O Pm Pm O O O O Pm Pm", "tags": "1110101000100111000001001001111110110001010111110001001000010100101100101222221122111122212121221122121111222111111212221222212121112121222112111111111111", "positions_angstrom": [[4.855, 6.613, 11.047], [3.253, 6.339, 11.08], [10.393, 1.156, 10.249], [10.174, 3.996, 5.338], [5.896, 1.881, 11.982], [6.128, 1.006, 5.816], [7.338, 1.763, 12.66], [4.032, 7.667, 8.44], [0.287, 7.834, 7.654], [8.171, 8.088, 8.004], [3.416, 8.967, 13.0], [9.475, 1.37, 5.73], [5.433, 10.312, 6.711], [2.816, 3.978, 9.494], [3.244, 5.407, 12.458], [9.755, 9.05, 9.981], [9.619, 8.668, 8.404], [2.504, 10.096, 6.972], [2.319, 4.42, 5.717], [2.261, 8.677, 6.17], [0.765, 8.012, 6.11], [7.049, 7.216, 10.043], [1.303, 0.606, 6.599], [10.314, 9.224, 5.499], [0.436, 3.323, 14.668], [5.412, 8.695, 6.393], [7.575, 3.194, 5.64], [3.727, 3.806, 12.337], [4.565, 9.585, 12.063], [5.25, 3.273, 12.63], [6.31, 7.233, 11.461], [9.209, 0.066, 10.523], [9.966, 3.95, 9.953], [4.936, 7.294, 7.136], [8.712, 6.64, 13.402], [0.37, 2.682, 10.459], [6.409, 2.52, 7.943], [6.594, 1.3, 9.004], [6.242, 6.45, 7.583], [1.648, 2.87, 9.45], [8.523, 5.543, 8.562], [1.228, 2.5, 13.531], [10.264, 0.127, 6.383], [7.956, 0.7, 9.705], [0.59, 2.834, 12.048], [2.43, 5.473, 9.989], [7.318, 6.522, 12.475], [5.993, 8.712, 12.111], [9.132, 2.937, 6.047], [0.816, 5.0, 5.971], [6.099, 10.469, 8.193], [2.536, 7.802, 10.652], [6.217, 2.586, 6.317], [9.75, 4.507, 8.436], [1.218, 0.925, 13.954], [9.269, 3.171, 7.651], [0.504, 5.069, 7.569], [4.152, 6.164, 6.259], [0.719, 6.55, 5.406], [4.251, 9.626, 10.455], [3.755, 4.588, 6.49], [2.779, 2.986, 13.332], [2.544, 9.824, 8.564], [3.454, 4.271, 8.053], [3.702, 3.454, 10.742], [7.463, 6.754, 8.575], [6.177, 4.727, 15.456], [9.135, 10.189, 12.091], [3.888, 0.28, 6.57], [4.923, 3.544, 5.991], [3.33, 8.724, 9.484], [9.679, 10.195, 7.846], [0.907, 6.182, 15.344], [2.782, 2.525, 20.642], [0.057, 2.517, 20.836], [4.187, 7.766, 21.132], [2.815, 0.768, 22.593], [8.066, 0.769, 22.593], [0.139, 4.485, 16.323], [6.479, 5.649, 17.839], [0.05, 6.013, 20.841], [8.06, 4.268, 22.607], [9.039, 3.102, 16.68], [8.589, 5.283, 14.281], [4.256, 9.761, 16.797], [3.752, 5.861, 16.754], [9.434, 4.264, 21.132], [2.811, 4.265, 22.602], [0.376, 0.762, 22.651], [0.862, 5.936, 17.927], [2.774, 6.011, 20.645], [6.369, 2.82, 17.798], [8.024, 6.011, 20.646], [8.238, 6.114, 18.58], [8.033, 2.527, 20.646], [0.057, 9.512, 20.833], [9.866, 9.415, 17.01], [3.881, 7.786, 19.054], [1.524, 2.516, 22.224], [8.063, 7.764, 22.597], [1.272, 3.386, 17.509], [5.622, 7.771, 22.662], [7.113, 6.602, 15.811], [0.394, 0.254, 15.82], [3.993, 2.54, 16.856], [9.003, 4.265, 19.035], [4.187, 4.268, 21.131], [6.775, 2.519, 22.229], [5.303, 9.516, 20.84], [8.4, 7.79, 14.571], [9.155, 0.716, 15.047], [7.457, 7.939, 17.418], [9.395, 7.736, 19.071], [3.761, 4.295, 18.907], [5.822, 1.818, 10.346], [0.372, 7.765, 22.657], [5.118, 4.338, 17.113], [5.626, 0.768, 22.654], [9.438, 7.762, 21.129], [5.62, 4.268, 22.66], [8.405, 9.477, 18.396], [4.192, 0.77, 21.128], [2.811, 7.764, 22.599], [6.77, 6.017, 22.232], [5.308, 2.52, 20.839], [8.246, 2.438, 18.41], [5.3, 6.019, 20.845], [3.038, 9.579, 18.372], [2.781, 9.515, 20.643], [2.749, 6.17, 18.459], [0.224, 7.496, 16.619], [9.341, 0.819, 19.008], [1.523, 9.512, 22.224], [5.712, 7.718, 15.058], [8.033, 9.515, 20.644], [2.67, 2.392, 18.367], [0.369, 4.263, 22.658], [9.444, 0.764, 21.126], [6.773, 9.516, 22.226], [1.748, 0.593, 17.557], [0.942, 8.972, 15.038], [1.519, 6.012, 22.228], [4.048, 0.805, 18.975], [5.412, 0.976, 17.019], [10.006, 7.134, 12.603], [5.04, 0.568, 12.521], [7.796, 3.061, 14.639], [3.541, 7.846, 15.294], [7.04, 0.378, 17.991], [9.126, 6.015, 16.754], [6.283, 1.145, 15.293], [2.041, 8.091, 17.364], [7.481, 10.065, 13.998], [0.726, 9.011, 12.686]]}, "structure_after_r2SCAN": {"cell_angstrom": [10.5, 10.5, 28.0], "elements": "O Si O O Si O O O O O O O Si Si O O Si Si O O Si O O O O O O Si Si O Si Si O Si Si Si O Si O O O Si Si O O O O O Si Si O O Si Si O O O O O O Si O O O O Si O O O O Si O O O O Hf O O Hf O O O O O O O Hf O O O O O O Hf O O O O Hf O O O Hf Hf O O Hf Hf O O O O O O O O Hf O Hf O Hf Hf O Hf O Hf O Hf O Hf Hf O Hf O O Hf O Hf Hf O O Hf O Hf O O Pm Pm O O O O Pm Pm", "tags": "1110101000100111000001001001111110110001010111110001001000010100101100101222221122111122212121221122121111222111111212221222212121112121222112111111111111", "positions_angstrom": [[4.835, 6.64, 11.003], [3.234, 6.361, 11.044], [10.4, 1.201, 10.329], [10.174, 3.996, 5.338], [5.901, 1.923, 11.91], [6.128, 1.006, 5.816], [7.372, 1.844, 12.509], [4.032, 7.667, 8.44], [0.287, 7.834, 7.654], [8.171, 8.088, 8.004], [3.366, 9.054, 12.863], [9.475, 1.37, 5.73], [5.433, 10.312, 6.711], [2.796, 3.993, 9.479], [3.237, 5.433, 12.412], [9.782, 9.102, 9.969], [9.619, 8.668, 8.404], [2.504, 10.096, 6.972], [2.319, 4.42, 5.717], [2.261, 8.677, 6.17], [0.765, 8.012, 6.11], [7.06, 7.198, 10.043], [1.303, 0.606, 6.599], [10.314, 9.224, 5.499], [0.577, 3.294, 14.651], [5.412, 8.695, 6.393], [7.575, 3.194, 5.64], [3.768, 3.86, 12.298], [4.596, 9.608, 11.992], [5.309, 3.341, 12.552], [6.3, 7.218, 11.449], [9.203, 0.108, 10.522], [9.953, 3.968, 9.943], [4.936, 7.294, 7.136], [8.775, 6.617, 13.229], [0.393, 2.734, 10.432], [6.409, 2.52, 7.943], [6.594, 1.3, 9.004], [6.242, 6.45, 7.583], [1.635, 2.883, 9.378], [8.523, 5.543, 8.562], [1.309, 2.602, 13.409], [10.264, 0.127, 6.383], [7.968, 0.74, 9.686], [0.736, 3.074, 11.955], [2.406, 5.492, 9.961], [7.257, 6.442, 12.472], [6.013, 8.73, 12.027], [9.132, 2.937, 6.047], [0.816, 5.0, 5.971], [6.099, 10.469, 8.193], [2.514, 7.824, 10.618], [6.217, 2.586, 6.317], [9.75, 4.507, 8.436], [1.174, 1.003, 13.622], [9.269, 3.171, 7.651], [0.504, 5.069, 7.569], [4.152, 6.164, 6.259], [0.719, 6.55, 5.406], [4.275, 9.652, 10.393], [3.755, 4.588, 6.49], [2.892, 3.002, 13.316], [2.544, 9.824, 8.564], [3.454, 4.271, 8.053], [3.696, 3.475, 10.714], [7.463, 6.754, 8.575], [6.036, 5.192, 15.06], [9.086, 10.185, 12.07], [3.888, 0.28, 6.57], [4.923, 3.544, 5.991], [3.335, 8.73, 9.472], [9.679, 10.195, 7.846], [0.691, 6.517, 14.949], [2.585, 2.992, 20.244], [-0.141, 2.984, 20.438], [3.989, 8.233, 20.734], [2.617, 1.235, 22.194], [7.869, 1.236, 22.195], [-0.09, 4.848, 15.9], [6.259, 6.104, 17.469], [-0.147, 6.48, 20.443], [7.863, 4.734, 22.209], [8.826, 3.47, 16.31], [8.915, 5.188, 13.985], [4.022, 10.209, 16.456], [3.605, 6.378, 16.339], [9.236, 4.731, 20.734], [2.613, 4.732, 22.204], [0.178, 1.229, 22.253], [0.668, 6.371, 17.519], [2.576, 6.478, 20.246], [6.191, 3.267, 17.319], [7.826, 6.478, 20.248], [8.042, 6.551, 18.202], [7.836, 2.994, 20.248], [-0.14, 9.978, 20.435], [9.649, 9.802, 16.604], [3.686, 8.25, 18.659], [1.327, 2.983, 21.826], [7.866, 8.231, 22.199], [1.032, 3.868, 17.259], [5.424, 8.238, 22.264], [6.849, 7.101, 15.529], [0.224, 0.66, 15.475], [3.79, 2.994, 16.461], [8.79, 4.706, 18.646], [3.989, 4.735, 20.733], [6.578, 2.986, 21.831], [5.105, 9.983, 20.442], [8.385, 7.862, 14.3], [8.977, 1.131, 14.752], [7.238, 8.404, 17.08], [9.194, 8.186, 18.678], [3.59, 4.769, 18.487], [5.775, 1.832, 10.292], [0.174, 8.232, 22.258], [4.92, 4.79, 16.695], [5.429, 1.235, 22.256], [9.241, 8.229, 20.731], [5.422, 4.734, 22.262], [8.229, 9.94, 18.036], [3.995, 1.236, 20.73], [2.614, 8.231, 22.201], [6.573, 6.484, 21.834], [5.11, 2.987, 20.441], [8.039, 2.873, 18.042], [5.102, 6.486, 20.447], [2.782, 10.041, 18.037], [2.583, 9.982, 20.245], [2.553, 6.629, 18.058], [0.015, 7.868, 16.211], [9.167, 1.268, 18.603], [1.326, 9.979, 21.826], [5.646, 8.397, 14.749], [7.835, 9.982, 20.246], [2.461, 2.87, 17.981], [0.172, 4.73, 22.26], [9.246, 1.231, 20.728], [6.576, 9.983, 21.828], [1.526, 1.034, 17.191], [0.773, 9.266, 14.726], [1.322, 6.478, 21.83], [3.842, 1.26, 18.588], [5.206, 1.415, 16.695], [9.953, 7.176, 12.313], [5.101, 0.582, 12.468], [7.551, 3.3, 14.409], [3.426, 8.411, 15.131], [6.817, 0.831, 17.714], [8.894, 6.395, 16.385], [6.145, 1.416, 14.999], [1.833, 8.531, 17.015], [7.418, 10.29, 13.845], [0.635, 9.02, 12.504]]}, "notes_on_the_results": {"known_limit": "Where our DFT code holds a lanthanide's 4f shell in the core, it uses pslibrary's PAW files with an added f projector. That projector was set by agreement with VASP, so a repeat in VASP isn't wholly independent. "}, "run_times": ["melt and quench of 2 cells with the learned potential PET-MAD, 64 runs (154 atoms): 2,827 to 5,290 s each on 4 vCPUs (AMD EPYC).", "r²SCAN relaxation in our DFT code, 128 runs (154 atoms): 116 to 854 s each on 16 vCPUs (AMD EPYC, Intel Xeon).", "HSE06 single point in our DFT code, 4 runs (154 atoms): 492 to 603 s each on 16 vCPUs (AMD EPYC)."]}